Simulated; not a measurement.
{"formula": "NdNi12B6", "space_group": "Cmc2_1", "property": "orbital make-up of the electronic states", "method": {"name": "r²SCAN, with Löwdin's projections of the states", "program": "our DFT code", "known_error": "In our tests on 61 crystals, our DFT code and VASP agreed within 0.05 eV on a centre and 1 point on a share nine times in ten, but another choice of orbitals often changes a share by 10 to 60% of itself, and typically moves a centre by 0.1 eV, or by 0.3 for an early metal's d and 0.7 for a metal's p."}, "notes": ["Our DFT code projects the states on free atoms' orbitals, made orthogonal by Löwdin's method, and our own script averages over energy, so counts and shares are approximate.", "A shell's centre is the mean energy of the middle 80% of its filled states, over all its element's atoms, and its marks are the means around their 10% and 90% points. Its count includes its share of the bonds, so a formally empty shell has one too.", "Energies are from the Fermi level, and states are counted down to −12 eV, or −17 for Nd 5d and B 2p. A shell may have gaps between its marks, so its centre is a mean and needn't be a level. Weight in a distant band can pull a mark far out, and the centre too.", "Densities of states are of both spins, and are converged to about 5%, except beside narrow peaks and in dips. Those at the Fermi level are averaged over about 0.1 eV, so beside a steep edge they take in its tail.", "The rest of the states lies in shells that aren't named, such as most elements' outer s, or in no orbital, as between the atoms. Most metals' empty p shells aren't projected on, so their neighbours' counts and shares take in part of that weight.", "The d shell of Nd is wide enough to take in part of the neighbours' states, so its weight in the filled states and at the Fermi level can be too high.", "The remaining notes are on the crystal's structure and ground state.", "Nd is calculated as trivalent, with its 4f electrons held in the core, so their moment and levels are left out. Its PAW file is pslibrary's, regenerated with an added f projector that was set by agreement with VASP."], "structure": {"cell": {"a": 9.51, "b": 7.331, "c": 10.96}, "sites": [["Nd", "4a", 0, 0.1673, -0.0001], ["Ni", "4a", 0, 0.223, 0.3985], ["Ni", "4a", 0, 0.4301, 0.5826], ["Ni", "8b", 0.1325, 0.3272, 0.7635], ["Ni", "8b", 0.1322, 0.3428, 0.2238], ["Ni", "8b", 0.133, 0.0137, 0.2427], ["Ni", "8b", 0.1819, 0.1875, 0.5615], ["Ni", "8b", 0.1909, 0.4653, 0.4313], ["B", "4a", 0, 0.1635, 0.6649], ["B", "4a", 0, 0.4873, 0.3388], ["B", "8b", 0.2061, 0.1923, 0.377], ["B", "8b", 0.2141, 0.4615, 0.6127]], "relaxed_in": "r²SCAN", "starting_structure": "a calculated one from the Materials Project"}, "values": {"filled_shells": {"Nd 5d": {"electrons_per_atom": 2.1, "centre_eV": -3.04, "lower_mark_eV": -7.5, "upper_mark_eV": -0.6}, "Ni 3d": {"electrons_per_atom": 8.8, "centre_eV": -2.41, "lower_mark_eV": -4.7, "upper_mark_eV": -0.8}, "B 2p": {"electrons_per_atom": 2.7, "centre_eV": -4.56, "lower_mark_eV": -7.0, "upper_mark_eV": -1.8}}, "states_at_the_fermi_level_per_eV_per_atom": 0.45, "mean_states_per_eV_per_atom_in_ranges_from_the_fermi_level": {"−1.5 to 0 eV": 1.08, "−0.3 to 0 eV": 0.48, "0 to 0.3 eV": 0.43, "0 to 1.5 eV": 0.36}, "shares_at_the_fermi_level_percent": {"Ni 3d": 67, "B 2p": 18, "Nd 5d": 6, "the rest": 9}, "states_at_the_fermi_level_per_eV_per_atom_of_its_element": {"Nd 5d": 0.48, "Ni 3d": 0.48, "B 2p": 0.25}}, "ground_state": {"method": "r²SCAN", "program": "our DFT code", "energy_above_hull_meV_per_atom": 0, "magnetic_order_without_4f_moments": "none"}, "notes_on_the_results": {"notes": ["Within 1.5 eV of the Fermi level the density of states, per eV and atom and averaged over about 0.1 eV, is highest (1.95) at the lower end of that range. Within 1.5 eV of the Fermi level it is lowest (0.24) at +1.30 eV."]}, "run_times": {"this_property": ["Our DFT code, r²SCAN single point with density of states (38 atoms, 144 k-points, 864-point k-mesh for the density of states): 5.2 min on 16 vCPUs (AMD EPYC)."]}}